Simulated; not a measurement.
{"molecule": "MoCpCl", "what": "How chloro(cyclopentadienyl)molybdenum ionises, takes up an electron and breaks into ions, in the gas", "formula": "C5H5ClMo", "ligands": {"Cp": "cyclopentadienyl"}, "about": "Each species is calculated as one molecule in vacuum, in its lowest form found. Molecules are chosen to fill series, and some have never been made.", "series": ["The ions of MCpCl, in the gas", "The ions of MoClX, in the gas", "The ions of MoCpX, in the gas", "The ions of MoCpₙCl, in the gas", "The ions of MoCp₂₋ₙClₙ, in the gas", "The ions of MoCpClₙ, in the gas", "The ions of MoCpCl(CO)ₙ, in the gas", "Ions by the loss of Cp from MCpCl, in the gas", "Ions by the loss of X from MoClX, in the gas", "Ions by the loss of Cp from MoCpX, in the gas", "Ions by the loss of Cp from MoCpClₙ, in the gas", "Ions by the loss of Cp from MoCpCl(CO)ₙ, in the gas", "Ions by the loss of Cl from MCpCl, in the gas", "Ions by the loss of Cl from MoClX, in the gas", "Ions by the loss of X from MoCpX, in the gas", "Ions by the loss of Cl from MoCpₙCl, in the gas", "Ions by the loss of Cl from MoCpCl(CO)ₙ, in the gas"], "method": {"program": "PySCF 2.15.1, with density fitting. Our own code converges most of its orbitals, by direct minimisation, moves the atoms, and does some of its sums in a faster order.", "structures": "Relaxed in ωB97X-D3(BJ) and def2-TZVP (def2-SVP on C and H past 12 atoms), with core potentials beyond Kr, and with diffuse s and p functions for an anion. Differences of its forces gave the harmonic vibrations. Hirshfeld's charges and spins rest on spherical, spin-restricted Hartree–Fock atoms in their ground configurations, with fractional fillings.", "search": "A neutral's shapes, conformers and spins were searched with the learned potential OrbMol-v2, and then with DFT. Each ion was relaxed in its likely spins, first in def2-SVP, from the neutral's structure, from forms that the potential proposed and, with up to 8 atoms, from stretched and bent ones. It's the lowest form that any start reached, even if its bonds changed. Other isomers weren't searched for, and may lie lower.", "energies": "Differences of single points on those structures, with all electrons and scalar relativity (X2C), in x2c-TZVPPall with diffuse s, p and d functions (on H, x2c-TZVPall with a diffuse s). Each electronic state is the lowest found in ωB97X-D3(BJ), and the other methods start from it. Open shells are unrestricted, and so is a singlet where that was found to lower it. The main method is ωB97M-V, whose VV10 term is added after convergence, and B2GP-PLYP is a double hybrid. Each species has the spin that is lowest in ωB97M-V, unless all three other functionals put another lower. PBE0, and r²SCAN more so, tend to spread a hole or an extra electron too widely, which makes such ions too stable. An anion counts only if it holds its electron, in ωB97M-V and at its own structure, since the energy of one that doesn't depends on the basis.", "CCSD(T)": "On BHandHLYP's determinant of the same state, in x2c-QZVPPall with diffuse s to f functions (on H, x2c-TZVPPall with diffuse s and p). The empty orbitals are cut to the natural ones with fillings over about 10⁻⁴, and MP2 adds the rest. The valence is correlated, with the outer core of groups 1 to 12 and the filled d shell of groups 13 and 14. It isn't extrapolated to a complete basis.", "shared_terms": "Every method's value includes the same spin–orbit shift, from two-component X2C with Boettger's screening, in a split-valence basis, with 30% exact and 70% non-collinear Slater exchange, whose spin part is scaled where a transition metal's spin would otherwise change. In tests that scaling itself lowered a state by up to 0.14 eV (2% of an ionisation energy), and which states had it isn't recorded. The shift can also miss much of a degenerate level's lowering, which matters most in small radicals of heavy metals. Adiabatic values and thresholds are for 0 K, with the same unscaled zero-point energies. Vertical ones have none. An affinity is positive where the anion lies below the neutral.", "neutrals_whose_search_was_refined_in_PBE0-D3(BJ)_in_dft": ["MoCl", "Cp"]}, "checks_against_measurements": ["On 24 measured vertical ionisation energies of transition metals' compounds (d⁰ and d¹⁰ halides and oxides, metallocenes and two carbonyls), ωB97M-V is off by a mean of 0.22 eV (2.3%), which passes the limit of 5% that was set beforehand, as do its trends. It had no case like this one, so this counts as unchecked.", "On 23 measured adiabatic ionisation energies of transition metals' compounds (small oxides, carbonyls, Cp compounds and three monofluorides), ωB97M-V is off by a mean of 0.22 eV (2.9%), which passes the limit of 5% that was set beforehand, as do its trends. It had no case like this one, so this counts as unchecked.", "On 36 measured adiabatic electron affinities of transition metals' compounds (mostly oxides and carbonyls, with only two halides), ωB97M-V is off by a mean of 0.20 eV (9.8%), which passes the limit of 12% that was set beforehand, as do its trends. It had no case like this one, so this counts as unchecked.", "On 14 measured vertical detachment energies (two thirds of them of metal halides' closed-shell anions), ωB97M-V is off by a mean of 0.13 eV (2.7%), but that is too few to judge. It gave no value for 1 more. Its mean signed error is -2.0%, and its largest is 0.22 eV. Its differences between related molecules are 17% off, and 5 of the 5 that are clearly not zero have the right sign. The other methods' mean errors are PBE0-D3(BJ) 11.1% on 14, r²SCAN-D4 15.0% on 14, B2GP-PLYP-D3(BJ) 5.4% on 14, CCSD(T) 1.2% on 14.", "On 16 measured thresholds of dissociative ionisation (of halomethanes, three hydrides and three carbonyls), ωB97M-V is off by a mean of 0.25 eV (2.1%), which passes the limit of 3% that was set beforehand, as do its trends. It had no case like this one, so this counts as unchecked.", "Vertical affinities and the other thresholds have no check of their own."], "check_of_the_search": "120 of these molecules, of up to 25 atoms, were drawn at random and calculated again from other starts, with twice the search. Of 63 main-group ones, 59 kept their ionisation energies and adiabatic affinity within 0.05 eV (about 0.5% of an ionisation energy), and in 1 a value changed by over 0.2 eV or only one search found the ion. Of 57 with a transition metal, 54 kept their ionisation energies and adiabatic affinity within 0.05 eV (about 0.5% of an ionisation energy), and in none a value changed by over 0.2 eV or only one search found the ion.", "check_in_a_second_code": "Psi4 1.11 repeated ωB97M-V's single points for 56 small molecules drawn at random, from its own first guess and with no search for the electronic state. Of 99 adiabatic ionisation energies and affinities, 88 agree within 0.02 eV (about 0.2% of an ionisation energy, or 1% of an affinity), and 9 differ by over 0.1 eV. In 8 of those Psi4's total energies are the higher, as they would be if it stopped in a higher state. The median difference is 0.3 meV. ", "doubts": ["Some of these results are doubtful; see the notes after them."], "ionisation": {"vertical_ionisation_energy": {"eV": {"ωB97M-V": 6.81, "PBE0-D3(BJ)": 6.67, "r²SCAN-D4": 6.65, "B2GP-PLYP-D3(BJ)": 6.78, "CCSD(T)": 6.81}, "agreement": "They agree on its sign, and span 0.16 eV (2% of ωB97M-V's).", "of_which_eV": {"spin–orbit": 0.0}}, "adiabatic_ionisation_energy": {"eV": {"ωB97M-V": 6.64, "PBE0-D3(BJ)": 6.5, "r²SCAN-D4": 6.48, "B2GP-PLYP-D3(BJ)": 6.59, "CCSD(T)": 6.62}, "agreement": "They agree on its sign, and span 0.16 eV (2% of ωB97M-V's).", "of_which_eV": {"zero-point": 0.05, "spin–orbit": 0.0}}, "the_ion's_relaxation_from_the_neutral's_structure_in_ωB97M-V_eV": -0.22, "the_orbital_that_is_emptied_in_ωB97M-V": {"percent_on": {"Mo 4d": 84, "C 2p": 14}, "rms_radius_Å": 1.4, "without_that_electron_it_is_a": "quartet"}}, "attachment": {"vertical_electron_affinity": {"eV": {"ωB97M-V": 0.85, "PBE0-D3(BJ)": 0.68, "r²SCAN-D4": 0.69, "B2GP-PLYP-D3(BJ)": 0.94, "CCSD(T)": 0.96}, "agreement": "They agree on its sign, and span 0.28 eV (33% of ωB97M-V's).", "of_which_eV": {"spin–orbit": 0.0}}, "adiabatic_electron_affinity": {"eV": {"ωB97M-V": 0.92, "PBE0-D3(BJ)": 0.74, "r²SCAN-D4": 0.75, "B2GP-PLYP-D3(BJ)": 0.99, "CCSD(T)": 1.02}, "agreement": "They agree on its sign, and span 0.28 eV (30% of ωB97M-V's).", "of_which_eV": {"zero-point": 0.04, "spin–orbit": 0.0}}, "anion's_vertical_detachment_energy": {"eV": {"ωB97M-V": 0.9, "PBE0-D3(BJ)": 0.73, "r²SCAN-D4": 0.73, "B2GP-PLYP-D3(BJ)": 0.98, "CCSD(T)": 1.0}, "agreement": "They agree on its sign, and span 0.27 eV (30% of ωB97M-V's).", "of_which_eV": {"spin–orbit": 0.0}}, "the_ion's_relaxation_from_the_neutral's_structure_in_ωB97M-V_eV": -0.03, "the_extra_electron's_orbital_in_the_relaxed_anion_in_ωB97M-V": {"percent_on": {"Mo 4d": 63, "Mo 5s": 29}, "rms_radius_Å": 1.8, "without_that_electron_it_is_a": "triplet"}}, "breaking": {"a_threshold_is": "The least energy that an electron has to bring, for two parts at rest in their lowest forms. An ion can appear later than that, since no barrier or rate of breaking is calculated, and attachment happens only at the molecule's resonances, which aren't calculated either. A negative threshold means that the step gives out energy. To break a bond into neutrals or an ion pair, an electron usually has to excite the molecule first, which can take several eV more than the energy given. Only the breaks that are listed were calculated, and another, such as one within a ligand or the loss of H2 or HX, may need less.", "breaks": [{"parts": [{"species": "MoCl", "name": "molybdenum monochloride", "spins": {"MoCl": "sextet", "MoCl⁺": "quintet", "MoCl⁻": "septet"}, "in_ωB97M-V_eV": {"adiabatic ionisation energy": 7.99, "adiabatic electron affinity": 1.12}}, {"species": "Cp", "name": "cyclopentadienyl radical", "spins": {"Cp": "doublet", "Cp⁺": "triplet", "Cp⁻": "singlet"}, "in_ωB97M-V_eV": {"adiabatic ionisation energy": 8.32, "adiabatic electron affinity": 1.78}}], "thresholds": [{"bond dissociation energy at 0 K": "MoCpCl → MoCl + Cp", "eV": {"ωB97M-V": 3.83, "PBE0-D3(BJ)": 3.73, "r²SCAN-D4": 3.6, "B2GP-PLYP-D3(BJ)": 4.13, "CCSD(T)": 4.04}, "agreement": "They agree on its sign, and span 0.53 eV (14% of ωB97M-V's).", "of_which_eV": {"zero-point": -0.15, "spin–orbit": 0.01}}, {"dissociative ionisation": "e⁻ + MoCpCl → MoCl⁺ + Cp + 2 e⁻", "eV": {"ωB97M-V": 11.83, "PBE0-D3(BJ)": 11.87, "r²SCAN-D4": 11.91, "B2GP-PLYP-D3(BJ)": 12.16, "CCSD(T)": 12.18}, "agreement": "They agree on its sign, and span 0.35 eV (3% of ωB97M-V's).", "of_which_eV": {"zero-point": -0.15, "spin–orbit": -0.05}, "dissociation_energy_of_MoCpCl⁺_into_these_in_ωB97M-V_eV": 5.19}, {"dissociative ionisation": "e⁻ + MoCpCl → MoCl + Cp⁺ + 2 e⁻", "eV": {"ωB97M-V": 12.15, "PBE0-D3(BJ)": 11.98, "r²SCAN-D4": 11.79, "B2GP-PLYP-D3(BJ)": 12.31, "CCSD(T)": 12.43}, "agreement": "They agree on its sign, and span 0.64 eV (5% of ωB97M-V's).", "of_which_eV": {"zero-point": -0.07, "spin–orbit": 0.01}, "dissociation_energy_of_MoCpCl⁺_into_these_in_ωB97M-V_eV": 5.51}, {"dissociative attachment": "e⁻ + MoCpCl → MoCl⁻ + Cp", "eV": {"ωB97M-V": 2.71, "PBE0-D3(BJ)": 2.6, "r²SCAN-D4": 2.42, "B2GP-PLYP-D3(BJ)": 3.05, "CCSD(T)": 2.81}, "agreement": "They agree on its sign, and span 0.63 eV (23% of ωB97M-V's).", "of_which_eV": {"zero-point": -0.16, "spin–orbit": 0.01}, "dissociation_energy_of_MoCpCl⁻_into_these_in_ωB97M-V_eV": 3.63}, {"dissociative attachment": "e⁻ + MoCpCl → MoCl + Cp⁻", "eV": {"ωB97M-V": 2.05, "PBE0-D3(BJ)": 2.0, "r²SCAN-D4": 1.91, "B2GP-PLYP-D3(BJ)": 2.29, "CCSD(T)": 2.22}, "agreement": "They agree on its sign, and span 0.38 eV (19% of ωB97M-V's).", "of_which_eV": {"zero-point": -0.15, "spin–orbit": 0.01}, "dissociation_energy_of_MoCpCl⁻_into_these_in_ωB97M-V_eV": 2.97}, {"ion pair": "e⁻ + MoCpCl → MoCl⁺ + Cp⁻ + e⁻", "eV": {"ωB97M-V": 10.05, "PBE0-D3(BJ)": 10.14, "r²SCAN-D4": 10.22, "B2GP-PLYP-D3(BJ)": 10.33, "CCSD(T)": 10.37}, "agreement": "They agree on its sign, and span 0.32 eV (3% of ωB97M-V's).", "of_which_eV": {"zero-point": -0.14, "spin–orbit": -0.05}}]}, {"parts": [{"species": "MoCp", "name": "(cyclopentadienyl)molybdenum", "spins": {"MoCp": "sextet", "MoCp⁺": "triplet", "MoCp⁻": "septet"}, "in_ωB97M-V_eV": {"adiabatic ionisation energy": 5.75, "adiabatic electron affinity": 0.94}}, {"species": "Cl", "name": "chlorine atom", "spins": {"Cl": "doublet", "Cl⁺": "triplet", "Cl⁻": "singlet"}, "in_ωB97M-V_eV": {"adiabatic ionisation energy": 12.99, "adiabatic electron affinity": 3.59}}], "thresholds": [{"bond dissociation energy at 0 K": "MoCpCl → MoCp + Cl", "eV": {"ωB97M-V": 5.31, "PBE0-D3(BJ)": 5.28, "r²SCAN-D4": 5.27, "B2GP-PLYP-D3(BJ)": 5.49, "CCSD(T)": 5.4}, "agreement": "They agree on its sign, and span 0.22 eV (4% of ωB97M-V's).", "of_which_eV": {"zero-point": -0.06, "spin–orbit": -0.05}}, {"dissociative ionisation": "e⁻ + MoCpCl → MoCp⁺ + Cl + 2 e⁻", "eV": {"ωB97M-V": 11.06, "PBE0-D3(BJ)": 11.07, "r²SCAN-D4": 11.2, "B2GP-PLYP-D3(BJ)": 11.12, "CCSD(T)": 11.17}, "agreement": "They agree on its sign, and span 0.14 eV (1% of ωB97M-V's).", "of_which_eV": {"zero-point": -0.03, "spin–orbit": -0.05}, "dissociation_energy_of_MoCpCl⁺_into_these_in_ωB97M-V_eV": 4.42}, {"dissociative ionisation": "e⁻ + MoCpCl → MoCp + Cl⁺ + 2 e⁻", "eV": {"ωB97M-V": 18.29, "PBE0-D3(BJ)": 18.25, "r²SCAN-D4": 18.3, "B2GP-PLYP-D3(BJ)": 18.37, "CCSD(T)": 18.3}, "agreement": "They agree on its sign, and span 0.12 eV (1% of ωB97M-V's).", "of_which_eV": {"zero-point": -0.06, "spin–orbit": -0.03}, "dissociation_energy_of_MoCpCl⁺_into_these_in_ωB97M-V_eV": 11.66}, {"dissociative attachment": "e⁻ + MoCpCl → MoCp⁻ + Cl", "eV": {"ωB97M-V": 4.36, "PBE0-D3(BJ)": 4.31, "r²SCAN-D4": 4.21, "B2GP-PLYP-D3(BJ)": 4.54, "CCSD(T)": 4.28}, "agreement": "They agree on its sign, and span 0.33 eV (8% of ωB97M-V's).", "of_which_eV": {"zero-point": -0.08, "spin–orbit": -0.03}, "dissociation_energy_of_MoCpCl⁻_into_these_in_ωB97M-V_eV": 5.28}, {"dissociative attachment": "e⁻ + MoCpCl → MoCp + Cl⁻", "eV": {"ωB97M-V": 1.72, "PBE0-D3(BJ)": 1.76, "r²SCAN-D4": 1.7, "B2GP-PLYP-D3(BJ)": 1.98, "CCSD(T)": 1.88}, "agreement": "They agree on its sign, and span 0.28 eV (16% of ωB97M-V's).", "of_which_eV": {"zero-point": -0.06, "spin–orbit": -0.01}, "dissociation_energy_of_MoCpCl⁻_into_these_in_ωB97M-V_eV": 2.64}, {"ion pair": "e⁻ + MoCpCl → MoCp⁺ + Cl⁻ + e⁻", "eV": {"ωB97M-V": 7.47, "PBE0-D3(BJ)": 7.55, "r²SCAN-D4": 7.63, "B2GP-PLYP-D3(BJ)": 7.61, "CCSD(T)": 7.64}, "agreement": "They agree on its sign, and span 0.17 eV (2% of ωB97M-V's).", "of_which_eV": {"zero-point": -0.03, "spin–orbit": -0.01}}]}], "notes": ["In ωB97M-V the lowest dissociative ionisation here is e⁻ + MoCpCl → MoCp⁺ + Cl + 2 e⁻, at 11.06 eV. It's the lowest in the other methods too.", "In ωB97M-V the lowest dissociative attachment here is e⁻ + MoCpCl → MoCp + Cl⁻, at 1.72 eV. It's the lowest in the other methods too."]}, "structures": [{"species": "MoCpCl", "spin": "triplet", "⟨S²⟩_in_ωB97M-V": 2.01, "spins_relaxed": ["singlet", "triplet", "quintet"], "electronic_energies_of_other_low_spins_over_this_one_eV": {"singlet": {"ωB97M-V": 0.23, "PBE0-D3(BJ)": 0.25, "r²SCAN-D4": 0.25, "B2GP-PLYP-D3(BJ)": 0.24, "note": "This is a mixture of spins (⟨S²⟩ is 1.00 in ωB97M-V), so the pure singlet's gap may differ much. It's probably about twice as large."}}, "starts_relaxed": {"by the learned potential": 58, "by DFT": 3}, "in_ωB97X-D3(BJ)": {"parts": [{"part": "Mo", "count": 1, "Hirshfeld_charge_e": 0.44, "Hirshfeld_spin": 1.74}, {"part": "Cp", "count": 1, "distances_Å": {"Mo–C": [2.161, 2.166, 2.242, 2.251, 2.301]}, "Hirshfeld_charge_e": -0.15, "Hirshfeld_spin": 0.21}, {"part": "Cl", "count": 1, "distances_Å": {"Mo–Cl": 2.295}, "Hirshfeld_charge_e": -0.28, "Hirshfeld_spin": 0.05}], "angles_degrees": {"Cl–Mo–Cp": [174]}, "zero_point_energy_eV": 2.312, "atoms_Å": "Mo 0.000 0.000 0.000; C 1.146 -1.521 -1.290; C 1.760 -0.252 -1.380; C 0.799 0.678 -1.895; C -0.430 -0.050 -2.117; C -0.194 -1.412 -1.730; H 1.600 -2.409 -0.875; H 2.773 -0.021 -1.086; H 0.982 1.714 -2.137; H -1.334 0.338 -2.560; H -0.915 -2.215 -1.756; Cl -0.864 0.815 1.964"}}, {"species": "MoCpCl⁺", "spin": "quartet", "⟨S²⟩_in_ωB97M-V": 3.77, "spins_relaxed": ["doublet", "quartet"], "electronic_energies_of_other_low_spins_over_this_one_eV": {"doublet": {"ωB97M-V": 0.5, "PBE0-D3(BJ)": 0.55, "r²SCAN-D4": 0.52, "B2GP-PLYP-D3(BJ)": 0.55, "note": "This is a mixture of spins (⟨S²⟩ is 1.51 in ωB97M-V), so the pure doublet's gap may differ much."}}, "starts_relaxed": {"by the learned potential": 36, "by DFT": 4}, "in_ωB97X-D3(BJ)": {"parts": [{"part": "Mo", "count": 1, "Hirshfeld_charge_e": 0.76, "Hirshfeld_spin": 2.73}, {"part": "Cp", "count": 1, "distances_Å": {"Mo–C": [2.283, 2.284, 2.286, 2.287, 2.289]}, "Hirshfeld_charge_e": 0.36, "Hirshfeld_spin": 0.21}, {"part": "Cl", "count": 1, "distances_Å": {"Mo–Cl": 2.222}, "Hirshfeld_charge_e": -0.12, "Hirshfeld_spin": 0.05}], "angles_degrees": {"Cl–Mo–Cp": [179]}, "zero_point_energy_eV": 2.364, "atoms_Å": "Mo 0.000 0.000 0.000; C 1.075 -1.536 -1.308; C 1.783 -0.307 -1.392; C 0.922 0.656 -1.984; C -0.318 0.022 -2.265; C -0.223 -1.333 -1.848; H 1.450 -2.458 -0.884; H 2.792 -0.130 -1.043; H 1.160 1.696 -2.163; H -1.190 0.495 -2.696; H -1.010 -2.072 -1.906; Cl -0.701 0.602 2.021"}}, {"species": "MoCpCl⁻", "spin": "doublet", "⟨S²⟩_in_ωB97M-V": 0.76, "spins_relaxed": ["doublet", "quartet", "sextet"], "starts_relaxed": {"by the learned potential": 54, "by DFT": 6}, "in_ωB97X-D3(BJ)": {"parts": [{"part": "Mo", "count": 1, "Hirshfeld_charge_e": 0.07, "Hirshfeld_spin": 0.86}, {"part": "Cp", "count": 1, "distances_Å": {"Mo–C": [2.165, 2.18, 2.243, 2.27, 2.309]}, "Hirshfeld_charge_e": -0.64, "Hirshfeld_spin": 0.14}, {"part": "Cl", "count": 1, "distances_Å": {"Mo–Cl": 2.351}, "Hirshfeld_charge_e": -0.42, "Hirshfeld_spin": 0.0}], "angles_degrees": {"Cl–Mo–Cp": [176]}, "zero_point_energy_eV": 2.269, "atoms_Å": "Mo 0.000 0.000 0.000; C 1.126 -1.527 -1.196; C 1.738 -0.227 -1.270; C 0.792 0.654 -1.923; C -0.370 -0.124 -2.236; C -0.155 -1.446 -1.794; H 1.566 -2.419 -0.774; H 2.760 0.010 -1.008; H 0.967 1.678 -2.222; H -1.271 0.239 -2.710; H -0.880 -2.246 -1.837; Cl -0.658 0.762 2.124"}}], "notes_on_the_results": {"doubts": ["CCSD(T) is unsure, since its triples move it by 0.66 eV for e⁻ + MoCpCl → MoCl + Cp⁺ + 2 e⁻.", "The quintet of MoCl⁻ lies too close to its septet to be sure of its spin."]}, "run_times": ["search over shapes, conformers and spins, with the learned potential OrbMol-v2, 2 runs (11 to 12 atoms): 37 to 68 s each on 4 vCPUs (AMD EPYC, Intel Xeon).", "ωB97X-D3(BJ) relaxations of a neutral species, with its vibrations, and its single points in four functionals and with spin–orbit coupling, and its ions at that structure, its Hartree–Fock orbitals and its dipole in small fields, in PySCF, 2 runs (11 to 12 atoms): 1,781 to 2,720 s each on 8 vCPUs (AMD EPYC).", "CCSD(T) in a quadruple-zeta basis, in PySCF, 12 runs (11 to 12 atoms): 1,171 to 6,914 s each on 16 vCPUs (AMD EPYC, Intel Xeon).", "search over the ions' shapes, conformers and spins, with the learned potential OrbMol-v2, 3 runs (10 to 12 atoms): 28 to 66 s each on 4 vCPUs (AMD EPYC, Intel Xeon).", "ωB97X-D3(BJ) relaxations of a cation, with its vibrations, and its single points in four functionals and with spin–orbit coupling, in PySCF, 2 runs (11 to 12 atoms): 1,416 to 1,480 s each on 8 vCPUs (AMD EPYC).", "ωB97X-D3(BJ) relaxations of an anion, with its vibrations, and its single points in four functionals and with spin–orbit coupling, in PySCF, 2 runs (11 to 12 atoms): 2,426 to 2,725 s each on 8 vCPUs (AMD EPYC).", "ωB97X-D3(BJ) relaxations of a neutral species, with its vibrations, and its single points in four functionals and with spin–orbit coupling, and its ions at that structure, its Hartree–Fock orbitals and its dipole in small fields, in PySCF, 3 runs (1 to 10 atoms): 20 to 519 s each on 4 vCPUs (AMD EPYC).", "CCSD(T) in a quadruple-zeta basis, in PySCF, 6 runs (2 to 10 atoms): 37 to 487 s each on 8 vCPUs (AMD EPYC, Intel Xeon).", "ωB97X-D3(BJ) relaxations of a cation, with its vibrations, and its single points in four functionals and with spin–orbit coupling, in PySCF, 3 runs (1 to 10 atoms): 14 to 537 s each on 4 vCPUs (AMD EPYC).", "ωB97X-D3(BJ) relaxations of an anion, with its vibrations, and its single points in four functionals and with spin–orbit coupling, in PySCF, 3 runs (1 to 10 atoms): 13 to 441 s each on 4 vCPUs (AMD EPYC).", "CCSD(T) in a quadruple-zeta basis, in PySCF, 3 runs (1 atoms): 6 to 10 s each on 4 vCPUs (AMD EPYC)."]}